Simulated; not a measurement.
{"formula": "La2MnIr4Si3", "space_group": "P-4m2", "property": "Mössbauer parameters", "of": {"nucleus": "193Ir"}, "method": {"name": "r²SCAN", "program": "dft", "known_error": "These runs use the DFT code's usual PAW data, as the ground state did."}, "notes": ["The hyperfine field rests on the calculated magnetic order, leaves out its orbital and dipolar parts, which can be as large, and isn't given as a value. It has hardly been tested at this nucleus, and may be several times off.", "Spin–orbit coupling is left out, which can move the gradients at and beside Ir. In our tests it moved some heavy elements' by next to nothing, and Bi's in Bi₂Se₃ by over half.", "The gradients are those of the magnetic state, whose order, uneven filling of the orbitals or slight distortion can give a site a gradient or an asymmetry that the structure's symmetry forbids.", "The remaining notes are on the crystal's structure and ground state.", "r²SCAN can give a metal moments that are too large, or that the real one lacks, and can choose the wrong order."], "structure": {"cell": {"a": 4.177, "c": 10.203}, "sites": [["La", "2g", 0, 0.5, 0.2488], ["Mn", "1a", 0, 0, 0], ["Ir", "1c", 0.5, 0.5, 0.5], ["Ir", "1d", 0, 0, 0.5], ["Ir", "2g", 0, 0.5, 0.866], ["Si", "1b", 0.5, 0.5, 0], ["Si", "2g", 0, 0.5, 0.6242]], "relaxed_in": "r²SCAN", "starting_structure": "a calculated one from the Alexandria database"}, "values": {"sites": {"Ir1": {"isomer_shift_mm_per_s": 0.06, "quadrupole_splitting_mm_per_s": 1.44, "Vzz_1e21_V_per_m2": 9.35, "asymmetry": 0, "Vzz_axis": "along c", "contact_hyperfine_field_T": null}, "Ir2": {"isomer_shift_mm_per_s": 0.0, "quadrupole_splitting_mm_per_s": 0.71, "Vzz_1e21_V_per_m2": 4.57, "asymmetry": 0, "Vzz_axis": "along c", "contact_hyperfine_field_T": null}, "Ir3": {"isomer_shift_mm_per_s": 1.44, "quadrupole_splitting_mm_per_s": 4.36, "Vzz_1e21_V_per_m2": 27.9, "asymmetry": 0.29, "Vzz_axis": "at right angles to c", "contact_hyperfine_field_T": null}}, "mean_isomer_shift_mm_per_s": 0.73}, "ground_state": {"method": "r²SCAN", "program": "dft", "energy_above_hull_meV_per_atom": 0, "magnetic_order": "antiferromagnetic"}, "notes_on_the_results": {"notes": ["The parameters are for atoms at rest. Velocities are for the γ ray of 73 keV. The splitting has the sign of eQVzz, for the ground level's tabulated quadrupole moment Q of +751 mb (Stone, IAEA, INDC(NDS)-0833, 2021). A site's number counts its element's sites in the structure's order.", "At Ir1 the calculation gives a contact hyperfine field of zero.", "At Ir2 the calculation gives a contact hyperfine field of zero.", "At Ir3 the calculation gives a contact hyperfine field of zero.", "By Löwdin's projections in the DFT code, Ir1's d orbitals hold 8.07 electrons, and dxy + dx²−y² − (dxz + dyz)/2 − dz² is −0.21, with z along the axis of Vzz; Ir2's d orbitals hold 8.07 electrons, and dxy + dx²−y² − (dxz + dyz)/2 − dz² is −0.19, with z along the axis of Vzz; Ir3's d orbitals hold 8.16 electrons, and dxy + dx²−y² − (dxz + dyz)/2 − dz² is −0.07, with z along the axis of Vzz. These counts move charge from anions to cations, so they compare only between sites with like neighbours, and to about 0.03 electron. A positive imbalance makes Vzz more positive, but uneven p orbitals, which aren't counted, often outweigh it.", "The isomer shift is against Ir metal, from the density at the nucleus by a straight line that is fitted to the measured shifts of 7 sites. So few sites make the known error itself unsure, and five of them are complex ions, which we calculated in salts of our own choice."]}, "run_times": {"this_property": ["r²SCAN single point with electric field gradients (20 atoms, 512 k-points, spin-polarised): 93 s on 16 vCPUs (Intel Xeon).", "r²SCAN single point with electric field gradients on a coarser k-mesh as a check (20 atoms, 243 k-points, spin-polarised): 6.3 min on 4 vCPUs (Intel Xeon).", "r²SCAN single point (20 atoms, 243 k-points, spin-polarised): 74 s on 16 vCPUs (AMD EPYC).", "Together these used 70 vCPU-minutes."]}}